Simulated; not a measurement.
{"formula": "C8H10N8O4Zn2", "space_group": "C2/c", "property": "relaxed structure and formation energy", "method": {"name": "r²SCAN+rVV10", "program": "dft", "known_error": "On molecular and organic crystals with hydrogen in our tests, none with a Hubbard U, it put 14 formation energies 0.1 eV per atom below their measured enthalpies, and made volumes 5% too small, on average. Its competing phases and elements may have used any of our builds. Put on one zero, their energies agreed within 0.13 meV per atom in nine of ten, but about one magnetic run in fifty ended in another state."}, "notes": ["The hull is built from a list of measured and predicted phases of these elements, in the same method. Most of those were relaxed by a learned potential and then loosely by DFT, which in a few left the potential's cell as it was.", "The formation energy leaves out zero-point energy, which matters with so much hydrogen, and in our tests those of compounds rich in N–H bonds lay 0.06 to 0.19 eV per atom below their measured enthalpies.", "An organic compound can lie far above the hull and still keep, since its bonds change only over high barriers.", "The groups are judged by their atoms' distances, and leave out bonds to metals.", "A label such as C1 counts that element's sites, in the structure's order.", "The formation energy is relative to hcp Zn, graphite, O₂ molecules, N₂ molecules and H₂ molecules.", "Our list of phases has no other structure of this formula, so none was compared.", "The gap in r²SCAN+rVV10 is typically 20 to 30% too narrow, by our tests."], "values": {"formation_energy_eV_per_atom": -0.406, "energy_above_hull_meV_per_atom": 129, "cohesive_energy_eV_per_atom": 4.72, "band_gap_eV": 4.45, "gap_is_direct": true, "least_direct_gap_eV": 4.45, "density_g_per_cm3": 1.75, "volume_Å3_per_atom": 12.27, "magnetic_order": "none", "covalent_groups_of_non_metals_per_formula_unit": {"C4H4O4": 1, "C2H3N4": 2}, "dimensions_of_bonding": 3, "is_polar": false, "nearest_neighbours_Å": {"N–H": 1.01, "C–H": 1.08, "C–O": 1.25, "C–N": 1.31, "Zn–O": 1.96}, "neighbours": {"Zn": "2 O at 1.96 and 2.64 Å and 3 N (1 at 1.98, 1 at 2.00 and 1 at 2.02 Å)", "C1": "2 H at 1.09 and 1.10 Å (105° apart) and 2 C at 1.51 and 1.52 Å (C–C–C 114°)", "C2": "2 O at 1.25 and 1.28 Å (122° apart) and 1 C at 1.51 Å", "C3": "3 N (2 at 1.34 and 1 at 1.36 Å)", "C4": "1 H at 1.08 Å and 2 N at 1.31 and 1.35 Å (N–C–N 113°)", "O1": "1 C at 1.25 Å and 1 Zn at 2.64 Å (C–O–Zn 76°)", "O2": "1 C at 1.28 Å and 1 Zn at 1.96 Å (C–O–Zn 107°)", "N1": "2 H at 1.01 Å (119° apart) and 1 C at 1.34 Å", "N2 and N4": "1 C at 1.31 to 1.34 Å, 1 N at 1.39 Å (C–N–N 106°) and 1 Zn at 1.98 to 2.02 Å", "N3": "2 C at 1.35 and 1.36 Å (104° apart) and 1 Zn at 2.00 Å", "H1, H2 and H5": "1 C at 1.08 to 1.10 Å", "H3 and H4": "1 N at 1.01 Å, facing 1 O at 1.87 to 1.99 Å (N–H···O 149 to 162°)"}, "shortest_distances_of_other_pairs_Å": {"Zn–C": 2.63, "Zn–Zn": 3.67}, "lowest_mixture_of_other_formulas": [{"formula": "C3H6N6", "space_group": "P2_1/c", "share_of_atoms": 0.547, "formation_energy_eV_per_atom": -0.23}, {"formula": "NH4CH2O2N", "space_group": "Ibam", "share_of_atoms": 0.172, "formation_energy_eV_per_atom": -0.731, "structure_is_from": "the Materials Project"}, {"formula": "C", "share_of_atoms": 0.109}, {"formula": "ZnO", "space_group": "P6_3mc", "share_of_atoms": 0.094, "formation_energy_eV_per_atom": -1.665, "structure_is_from": "the Materials Project"}, {"formula": "ZnCO3", "space_group": "R-3c", "share_of_atoms": 0.078, "formation_energy_eV_per_atom": -1.623, "structure_is_from": "the Materials Project"}], "energy_above_that_mixture_meV_per_atom": 129}, "measured": ["Measured at an unlisted temperature: a = 22.267 Å, b = 8.262 Å, c = 9.323 Å and β = 111.27° (Lin et al., Crystal Growth & Design, 2008; COD 4503689). The relaxed volume is 1.7% smaller. In the measured cell, the relaxed fractional coordinates put every atom but H within 0.09 Å of its measured place, and every H within 0.40 Å. A measured place of H is often rough, above all where it was found with X-rays, which hardly see H and put it too near the atom that it is bonded to. One C atom's nearest C in the measured crystal lies at 1.46 Å, and in the relaxed one those two lie 1.51 Å apart. Either the calculation or the measurement may be at fault, since published coordinates are often much less sure than the cell.", "Measured: volume 12.49 Å³/atom (293 K, diffraction)."], "structure": {"cell": {"a": 22.192, "b": 8.283, "c": 9.195, "beta": 111.67}, "sites": [["Zn", "8f", 0.1732, 0.2358, 0.0318], ["C", "8f", 0.007, 0.4166, 0.5365], ["C", "8f", 0.0525, 0.3243, 0.9703], ["C", "8f", 0.1509, 0.0341, 0.7409], ["C", "8f", 0.2496, 0.0019, 0.7657], ["O", "8f", 0.0469, 0.1819, 0.9214], ["O", "8f", 0.1075, 0.3948, 0.0275], ["N", "8f", 0.0869, 0.013, 0.696], ["N", "8f", 0.1861, 0.1413, 0.848], ["N", "8f", 0.1895, 0.055, 0.186], ["N", "8f", 0.2498, 0.3828, 0.1361], ["H", "8f", 0.033, 0.3421, 0.4808], ["H", "8f", 0.0395, 0.4237, 0.6594], ["H", "8f", 0.0611, 0.0879, 0.7379], ["H", "8f", 0.064, 0.0442, 0.0926], ["H", "8f", 0.207, 0.458, 0.7481]], "relaxed_in": "r²SCAN+rVV10", "before_relaxation": {"source": "a measured one from the Crystallography Open Database", "space_group": "C2/c", "cell": {"a": 22.267, "b": 8.262, "c": 9.323, "beta": 111.27}, "sites": [["Zn", "8f", 0.1725, 0.2337, 0.0341], ["C", "8f", 0.0045, 0.4173, 0.537], ["C", "8f", 0.0536, 0.3274, 0.9744], ["C", "8f", 0.1526, 0.0312, 0.7468], ["C", "8f", 0.2483, 0.0073, 0.7625], ["O", "8f", 0.0486, 0.1872, 0.9302], ["O", "8f", 0.1084, 0.3969, 0.0292], ["N", "8f", 0.0883, 0.0128, 0.7054], ["N", "8f", 0.1869, 0.1393, 0.8523], ["N", "8f", 0.1897, 0.053, 0.1877], ["N", "8f", 0.2499, 0.3808, 0.1379], ["H", "8f", 0.0289, 0.3518, 0.4904], ["H", "8f", 0.0308, 0.4294, 0.6448], ["H", "8f", 0.0674, 0.071, 0.7481], ["H", "8f", 0.0682, 0.057, 0.1362], ["H", "8f", 0.2153, 0.4724, 0.755]]}}, "notes_on_the_results": {"notes": ["DFT reaches this structure both by itself and after a learned potential has taken the relaxation's first steps. No distortion of lower symmetry was looked for, except any that an order of spins or orbitals brings, so the crystal may be unstable against one.", "The relaxed crystal is itself among the listed phases, and the Materials Project or the COD lists a sample in its space group.", "No moments survive from a start with parallel spins.", "The band gap is direct, at Γ."]}, "run_times": {"relaxation_and_ground_state": ["The learned potential PET-MAD, first guess at the structure, which DFT may not use (64 atoms): 28 s on 4 vCPUs (Intel Xeon).", "r²SCAN+rVV10 single point, 3 runs (64 atoms): from 15 s (15 k-points, spin-polarised) to 23 s (48 k-points) on 16 vCPUs (AMD EPYC), summing to 55 s.", "r²SCAN+rVV10 relaxation, 2 runs (64 atoms): 24 s (9 k-points, 9 steps) and 41 s (15 k-points, 13 steps) on 16 vCPUs (AMD EPYC).", "r²SCAN+rVV10 single point with band energies, 2 runs (64 atoms, 15 k-points): 13 s (bands at 13 k-points) and 31 s (bands at 58 k-points) on 16 vCPUs (AMD EPYC).", "Together these used 46 vCPU-minutes."]}}